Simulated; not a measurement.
{"formula": "FeRhCu", "space_group": "I4mm", "property": "magnetocrystalline anisotropy and orbital moments", "method": {"name": "r²SCAN with spin–orbit coupling, in the projected form, by second variation, summed by tetrahedra", "program": "dft", "known_error": "On 20 ferromagnetic metals in our tests, given their measured structures and orders, it had the measured easy direction for 16 and the anisotropy constant within a factor of two for 10, but another order can reverse its sign. r²SCAN has no unique form for spins that can tilt. On 60 random magnets with small cells, in the DFT code but with smearing, older PAW data and coarser k-meshes, the spin–orbit part in its multicollinear form, which we trust less, differed from the projected form's by a median of 21%, and had the other sign for 6. In the projected form, second variation came within 10% of self-consistent runs for 56 of the 58 of those that had both."}, "notes": ["These values belong to the calculated collinear order, which may well not be the real one, and another order would have others.", "The anisotropy field is 2K/M, the magnetic hardness is √(K/μ₀M²), and the bound on the energy product is for a coercivity as large as that field.", "The anisotropy is for 0 K, and includes the dipolar energy. We haven't tested the orbital moments against measurements.", "The remaining notes are on the crystal's structure and ground state.", "r²SCAN puts the magnetic metals Cr, Fe and Co too low in energy beside many of their compounds, so one that has been made can seem unstable, most of all where that element is among its competing phases.", "r²SCAN can give a metal moments that are too large, or that the real one lacks, and can choose the wrong order."], "caution": "The crystal's structure or ground state is in some doubt; see the notes after the results.", "structure": {"cell": {"a": 3.063, "c": 8.141}, "sites": [["Fe", "2a", 0, 0, 0], ["Rh", "2a", 0, 0, 0.3345], ["Cu", "2a", 0, 0, 0.6601]], "relaxed_in": "r²SCAN", "starting_structure": "a calculated one from the Alexandria database"}, "values": {"anisotropy_constant_MJ_per_m3": 0.2, "anisotropy_energy_meV_per_magnetic_atom": 0.047, "easy_axis": "c", "direction_is_clear_of_the_k_point_error": true, "anisotropy_field_T": 0.4, "magnetic_hardness_parameter": 0.41, "bound_on_the_energy_product_kJ_per_m3": 263, "spin_magnetisation_T": 1.22, "orbital_moments_μB": {"spins along c": {"Fe": 0.06, "Rh": 0.062, "Cu": 0.007}, "spins along b": {"Fe": 0.058, "Rh": 0.048, "Cu": 0.004}}}, "ground_state": {"method": "r²SCAN", "program": "dft", "energy_above_hull_meV_per_atom": 86, "magnetic_order": "ferromagnetic"}, "notes_on_the_results": {"notes": ["Spin–orbit coupling is added to the collinear state by second variation. In r²SCAN the spin moments within atomic spheres are Fe 3.30, Rh 0.80, Cu 0.08 μB. The magnetic atoms are taken to be those of Fe.", "The easiest direction is c. Spins along b cost 0.047 meV per magnetic atom more, and along a, the hardest, 0.047. The barrier between the first two is K = 0.196 MJ/m³, to within about 0.034 from the k-points and how they are summed.", "In meV per magnetic atom, the energy along b less that along c is made of +0.071 from spin–orbit coupling in second variation with smearing, +0.006 from removing the smearing and −0.030 from the dipolar fields between the atoms (without a sample's shape). Half the change in each element's spin–orbit energy is Fe +0.072, Rh −0.114, Cu +0.109. That splits what two elements cause together equally between them, and would add up to the first part if second order were exact.", "Orbital moments are means over a site's atoms, projected on orthogonalised (Löwdin) atomic orbitals, in second variation, and positive where parallel to the atom's spin.", "The dipolar part is summed over the spin density of the run without spin–orbit coupling. It leaves out each atom's field on itself, taking an atom to be all the points that lie nearest to it.", "In its projected form, r²SCAN sees the spin density only along the direction that is being tested, so a tilt of the spins away from that direction has no exchange field.", "The finest k-mesh has 9,000 points. The directions' energies are summed on it by tetrahedra, which have no smearing but converge more slowly with the k-mesh. The density, the spin and orbital moments and the elements' shares have a Gaussian smearing of 0.1 eV. The PAW data and the cutoff, of 561 eV, are the defaults of the DFT code.", "The remaining notes are on the crystal's structure and ground state.", "The crystal's relaxation moved far from the starting structure.", "The crystal's relaxation began in space group Imm2 with 3 atoms in the primitive cell, and ended within 0.03 Å of the higher symmetry of space group I4mm.", "The ground state leaves out spin–orbit coupling, which is strong on Rh, and can change or remove the moments, and with them the order and any gap."]}, "run_times": {"this_property": ["r²SCAN single point (3 atoms, 1,125 k-points, spin-polarised): 46 s on 4 vCPUs (Intel Xeon).", "NumPy and SciPy, dipolar sum over the spin density: 2 s on 4 vCPUs (Intel Xeon).", "r²SCAN single point with force-theorem magnetic anisotropy, continued from the converged state (3 atoms, 1,125 k-points, 9,000-point k-mesh for the non-self-consistent bands, spin-polarised): 6.4 min on 4 vCPUs (Intel Xeon).", "Together these used 29 vCPU-minutes."]}}